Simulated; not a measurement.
{"material": "PbZrO₃/KNbO₃ on Ba₀.₅Pb₀.₅SnO₃(001)", "family": "junctions of perovskite oxides", "design": {"substrate": "Ba0.5Pb0.5SnO3", "face": "001", "first": "PbZrO3", "second": "KNbO3"}, "junction": "PbZrO₃/KNbO₃ on Ba₀.₅Pb₀.₅SnO₃(001)", "structure": "perovskite", "substrate": "Ba₀.₅Pb₀.₅SnO₃", "face": "(001)", "method": {"program": "dft", "version": "0.2.0 for most permittivities and relaxations of superlattices", "settings": "PAW at 520 eV. Each layer is relaxed in r²SCAN as a strained bulk crystal. Its band edges are those of a dielectric-dependent hybrid, which is PBE0 with its share of exact exchange set once to the inverse of the layer's electronic permittivity in r²SCAN. r²SCAN adds the shifts from a finer k-mesh and from spin–orbit coupling. The potentials at the atoms of an r²SCAN superlattice line up the two layers, whose middles are held while the interfaces relax, and the barriers are the mean of its two interfaces'."}, "check_against_measurements": {"summary": "The barrier for holes was compared with five measured junctions (Schafranek et al., 2011; Treske et al., 2015; Baniecki et al., 2017; Kim et al., 2019; Hoffmann et al., 2026), which are too few for a verdict. Two of the five are photoemission values that their authors think 0.3 and 0.4 eV too small, and two more junctions were left out since laboratories disagree. Its mean error was 0.58 eV in a value, more than the measured values' mean size of 0.34 eV, and 0.43 eV in a change between two junctions, which beats predicting no change (0.73 eV) only through one of the five. Two barriers calculated as 1.1 eV were measured as 0.16 and 0.30 eV, and one calculated as −0.54 eV as 0.15 eV. HSE06, which hadn't been chosen beforehand, did better on the same five, with 0.37 eV in a value and 0.16 eV in a change. The barrier for electrons did worse than predicting no change, with a mean error of 1.2 eV on six junctions, whose values were derived from valence offsets and gaps, or from tunnelling fits that their authors call underestimates (Kim et al., 2017 and 2019; Cho et al., 2021). Alloys and the gaps are unchecked.", "properties": {"barrier for holes": {"bar": "missed, with too few cases, an error in a change of 0.43 eV, against a bar of 0.35 and 0.73 for predicting no change, and an error in a value of 0.58 eV, against a bar of 0.17", "least_change_taken_as_resolved": "0.75 eV"}}, "failed": {"barrier for electrons": "an error in a change of 0.83 eV, against a bar of 0.13 and 0.27 for predicting no change"}}, "warnings": "An alloy is one small ordered cell, the interfaces are undoped, and the atoms don't vibrate. Whether a layer could be grown, or would relax its strain, separate or take another structure, is untested. Each bulk layer keeps a centre of inversion, so a ferroelectric is calculated unpolarised. The superlattice's free planes can polarise. In five junctions with a titanate, barring their moves in the plane changed the r²SCAN line-up by up to 0.05 eV. Relaxed in the DFT code's r²SCAN, eleven alloys' lattice constants lay from 0.1% below to 0.8% above the interpolated ones, so an alloy's strains can be out by that much. Two B cations in equal amounts are in rock-salt order, whose gap may be far from a random alloy's. The layers share an AO plane at one interface and a BO₂ plane at the other, and the barriers are the mean of the two. Those planes leave no charge even where the cations' valences differ, so any electron gas is left out.", "definitions": "The barrier for electrons is the second layer's conduction edge less the first's, and that for holes is the first's valence edge less the second's. Of the four methods, the last is the result, and the only one that the check against measurements speaks of. The substrate only sets the lattice in the plane. Strain is positive under tension, against a lattice that in an alloy is interpolated linearly between calculated ones.", "barriers_from_the_first_layer_into_the_second_eV": {"r²SCAN": {"electrons": -1.843, "holes": 0.378}, "HSE06": {"electrons": -1.799, "holes": 0.618}, "dielectric-dependent hybrid": {"electrons": -1.763, "holes": 0.54}, "that hybrid with spin–orbit coupling": {"electrons": -1.409, "holes": 0.531}}, "calculated_alignment": "staggered (type II)", "layers": [{"material": "PbZrO₃", "is_an_ordered_model_of_an_alloy": false, "strains_along_the_cell_vectors_in_the_plane_percent": [-0.77, -0.77], "principal_strains_in_the_plane_percent": [-0.77, -0.77], "strain_along_the_growth_percent": 0.68, "mean_bonds_A": {"Zr–O": 2.103}, "mean_B_O_B_angles_degrees": {"in the plane": 156.2, "across the plane": 158.7}, "electronic_permittivity_r2scan": 5.93, "share_of_exact_exchange": 0.169, "orbitals_of_the_edges_r2scan": {"valence": {"O 2p": 0.763, "Pb 6s": 0.229}, "conduction": {"O 2s": 0.146, "O 2p": 0.093, "Zr 4s": 0.011, "Zr 5s": 0.014, "Zr 4d": 0.056, "Pb 6p": 0.679}}, "gap_eV": {"r²SCAN": 3.247, "HSE06": 3.824, "dielectric-dependent hybrid": 3.949, "that hybrid with spin–orbit coupling": 3.57}, "structure_before_relaxing_A": {"symbols": ["O", "O", "O", "O", "O", "O", "O", "O", "O", "O", "O", "O", "Zr", "Zr", "Zr", "Zr", "Pb", "Pb", "Pb", "Pb"], "cell": [[5.801, 0.0, 0.0], [0.0, 5.801, 0.0], [0.0, 0.0, 8.305418]], "positions": [[1.305225, 1.595275, -0.207648], [4.205725, 1.305225, 0.207648], [1.595275, 4.495775, -0.207648], [4.495775, 4.205725, 0.207648], [0.290033, 0.0, 2.076355], [2.610467, 2.9005, 2.076355], [1.305225, 1.595275, 4.360357], [4.205725, 1.305225, 3.945061], [1.595275, 4.495775, 4.360357], [4.495775, 4.205725, 3.945061], [-0.290033, 0.0, 6.229064], [3.190533, 2.9005, 6.229064], [0.0, 0.0, 0.0], [2.9005, 2.9005, 0.0], [0.0, 0.0, 4.152709], [2.9005, 2.9005, 4.152709], [2.9005, 0.0, 2.076355], [0.0, 2.9005, 2.076355], [2.9005, 0.0, 6.229064], [0.0, 2.9005, 6.229064]]}, "structure_after_relaxing_A": {"symbols": ["O", "O", "O", "O", "O", "O", "O", "O", "O", "O", "O", "O", "Zr", "Zr", "Zr", "Zr", "Pb", "Pb", "Pb", "Pb"], "cell": [[5.801, 0.0, 0.0], [0.0, 5.801, 0.0], [0.0, 0.0, 8.323101]], "positions": [[1.217812, 1.680822, 8.040892], [4.118312, 1.219678, 0.282209], [1.682688, 4.581322, 8.040892], [4.583188, 4.120178, 0.282209], [0.386731, 0.053236, 2.080775], [2.513769, 2.953736, 2.080775], [1.217812, 1.680822, 4.443759], [4.118312, 1.219678, 3.879342], [1.682688, 4.581322, 4.443759], [4.583188, 4.120178, 3.879342], [5.414269, -0.053236, 6.242326], [3.287231, 2.847264, 6.242326], [0.0, 0.0, 0.0], [2.9005, 2.9005, 0.0], [0.0, 0.0, 4.16155], [2.9005, 2.9005, 4.16155], [2.914478, -0.093209, 2.080775], [-0.013978, 2.807291, 2.080775], [2.886522, 0.093209, 6.242326], [0.013978, 2.993709, 6.242326]]}}, {"material": "KNbO₃", "is_an_ordered_model_of_an_alloy": false, "strains_along_the_cell_vectors_in_the_plane_percent": [2.64, 2.64], "principal_strains_in_the_plane_percent": [2.64, 2.64], "strain_along_the_growth_percent": -0.93, "mean_bonds_A": {"Nb–O": 2.027}, "mean_B_O_B_angles_degrees": {"in the plane": 180.0, "across the plane": 180.0}, "electronic_permittivity_r2scan": 5.89, "share_of_exact_exchange": 0.17, "orbitals_of_the_edges_r2scan": {"valence": {"O 2p": 1.0}, "conduction": {"Nb 4d": 1.0}}, "gap_eV": {"r²SCAN": 1.782, "HSE06": 2.643, "dielectric-dependent hybrid": 2.726, "that hybrid with spin–orbit coupling": 2.692}, "structure_before_relaxing_A": {"symbols": ["O", "O", "O", "O", "O", "O", "O", "O", "O", "O", "O", "O", "Nb", "Nb", "Nb", "Nb", "K", "K", "K", "K"], "cell": [[5.801, 0.0, 0.0], [0.0, 5.801, 0.0], [0.0, 0.0, 7.868194]], "positions": [[1.305225, 1.595275, -0.196733], [4.205725, 1.305225, 0.196733], [1.595275, 4.495775, -0.196733], [4.495775, 4.205725, 0.196733], [0.290009, 0.0, 1.967048], [2.610491, 2.9005, 1.967048], [1.305225, 1.595275, 4.13083], [4.205725, 1.305225, 3.737364], [1.595275, 4.495775, 4.13083], [4.495775, 4.205725, 3.737364], [-0.290009, 0.0, 5.901145], [3.190509, 2.9005, 5.901145], [0.0, 0.0, 0.0], [2.9005, 2.9005, 0.0], [0.0, 0.0, 3.934097], [2.9005, 2.9005, 3.934097], [2.9005, 0.0, 1.967048], [0.0, 2.9005, 1.967048], [2.9005, 0.0, 5.901145], [0.0, 2.9005, 5.901145]]}, "structure_after_relaxing_A": {"symbols": ["O", "O", "O", "O", "O", "O", "O", "O", "O", "O", "O", "O", "Nb", "Nb", "Nb", "Nb", "K", "K", "K", "K"], "cell": [[5.801, 0.0, 0.0], [0.0, 5.801, 0.0], [0.0, 0.0, 7.917602]], "positions": [[1.450249, 1.450251, 7.917553], [4.350749, 1.450249, 4.9e-05], [1.450251, 4.350751, 7.917553], [4.350751, 4.350749, 4.9e-05], [3.8e-05, 1.5e-05, 1.979401], [2.900462, 2.900515, 1.979401], [1.450249, 1.450251, 3.95885], [4.350749, 1.450249, 3.958752], [1.450251, 4.350751, 3.95885], [4.350751, 4.350749, 3.958752], [5.800962, -1.5e-05, 5.938202], [2.900538, 2.900485, 5.938202], [0.0, -0.0, 0.0], [2.9005, 2.9005, 0.0], [0.0, -0.0, 3.958801], [2.9005, 2.9005, 3.958801], [2.900474, -2.4e-05, 1.979401], [2.6e-05, 2.900476, 1.979401], [2.900526, 2.4e-05, 5.938202], [-2.6e-05, 2.900524, 5.938202]]}}], "superlattice": {"thicknesses_A": {"KNbO₃": 21.8, "PbZrO₃": 27.1}, "atoms_held": [1, 3, 6, 8, 11, 14, 17, 20, 23, 26, 29, 31, 34, 36, 39, 42, 45, 48, 51, 53, 56, 59, 63, 66, 70, 73, 76, 79, 82, 85, 89, 92, 95, 98, 102, 105, 108, 111, 115, 118], "structure_before_relaxing_A": {"symbols": ["O", "O", "O", "O", "O", "O", "O", "O", "O", "O", "O", "O", "O", "O", "O", "O", "O", "O", "O", "O", "O", "O", "O", "O", "O", "O", "O", "O", "O", "O", "O", "O", "O", "Nb", "Nb", "Nb", "Nb", "Nb", "Nb", "Nb", "Nb", "Nb", "Nb", "Nb", "K", "K", "K", "K", "K", "K", "K", "K", "K", "K", "K", "O", "O", "O", "O", "O", "O", "O", "O", "O", "O", "O", "O", "O", "O", "O", "O", "O", "O", "O", "O", "O", "O", "O", "O", "O", "O", "O", "O", "O", "O", "O", "O", "O", "O", "O", "O", "O", "O", "O", "Zr", "Zr", "Zr", "Zr", "Zr", "Zr", "Zr", "Zr", "Zr", "Zr", "Zr", "Zr", "Zr", "Pb", "Pb", "Pb", "Pb", "Pb", "Pb", "Pb", "Pb", "Pb", "Pb", "Pb", "Pb", "Pb"], "cell": [[5.801, 0.0, 0.0], [0.0, 5.801, 0.0], [0.0, 0.0, 48.823484]], "positions": [[1.450249, 1.450251, 48.823435], [1.450249, 1.450251, 7.917553], [1.450249, 1.450251, 15.835155], [4.350749, 1.450249, 7.917651], [4.350749, 1.450249, 15.835253], [1.450251, 4.350751, 48.823435], [1.450251, 4.350751, 7.917553], [1.450251, 4.350751, 15.835155], [4.350751, 4.350749, 7.917651], [4.350751, 4.350749, 15.835253], [3.8e-05, 1.5e-05, 1.979401], [3.8e-05, 1.5e-05, 9.897003], [3.8e-05, 1.5e-05, 17.814605], [2.900462, 2.900515, 1.979401], [2.900462, 2.900515, 9.897003], [2.900462, 2.900515, 17.814605], [1.450249, 1.450251, 3.95885], [1.450249, 1.450251, 11.876452], [1.450249, 1.450251, 19.794054], [4.350749, 1.450249, 3.958752], [4.350749, 1.450249, 11.876354], [4.350749, 1.450249, 19.793956], [1.450251, 4.350751, 3.95885], [1.450251, 4.350751, 11.876452], [1.450251, 4.350751, 19.794054], [4.350751, 4.350749, 3.958752], [4.350751, 4.350749, 11.876354], [4.350751, 4.350749, 19.793956], [5.800962, 5.800985, 5.938202], [5.800962, 5.800985, 13.855804], [2.900538, 2.900485, 5.938202], [2.900538, 2.900485, 13.855804], [2.900538, 2.900485, 21.773406], [-0.0, 0.0, -0.0], [-0.0, 0.0, 7.917602], [-0.0, 0.0, 15.835204], [2.9005, 2.9005, 7.917602], [2.9005, 2.9005, 15.835204], [-0.0, 0.0, 3.958801], [-0.0, 0.0, 11.876403], [-0.0, 0.0, 19.794005], [2.9005, 2.9005, 3.958801], [2.9005, 2.9005, 11.876403], [2.9005, 2.9005, 19.794005], [2.900474, 5.800976, 1.979401], [2.900474, 5.800976, 9.897003], [2.900474, 5.800976, 17.814605], [2.6e-05, 2.900476, 1.979401], [2.6e-05, 2.900476, 9.897003], [2.6e-05, 2.900476, 17.814605], [2.900526, 2.4e-05, 5.938202], [2.900526, 2.4e-05, 13.855804], [5.800974, 2.900524, 5.938202], [5.800974, 2.900524, 13.855804], [5.800974, 2.900524, 21.773406], [1.217812, 1.680822, 23.571972], [1.217812, 1.680822, 31.895073], [1.217812, 1.680822, 40.218174], [4.118312, 1.219678, 24.13639], [4.118312, 1.219678, 32.459491], [4.118312, 1.219678, 40.782592], [4.118312, 1.219678, 0.282209], [1.682688, 4.581322, 23.571972], [1.682688, 4.581322, 31.895073], [1.682688, 4.581322, 40.218174], [4.583188, 4.120178, 24.13639], [4.583188, 4.120178, 32.459491], [4.583188, 4.120178, 40.782592], [4.583188, 4.120178, 0.282209], [0.386731, 0.053236, 25.934956], [0.386731, 0.053236, 34.258057], [0.386731, 0.053236, 42.581158], [2.513769, 2.953736, 25.934956], [2.513769, 2.953736, 34.258057], [2.513769, 2.953736, 42.581158], [1.217812, 1.680822, 28.29794], [1.217812, 1.680822, 36.621041], [1.217812, 1.680822, 44.944142], [4.118312, 1.219678, 27.733523], [4.118312, 1.219678, 36.056624], [4.118312, 1.219678, 44.379725], [1.682688, 4.581322, 28.29794], [1.682688, 4.581322, 36.621041], [1.682688, 4.581322, 44.944142], [4.583188, 4.120178, 27.733523], [4.583188, 4.120178, 36.056624], [4.583188, 4.120178, 44.379725], [5.414269, 5.747764, 21.773406], [5.414269, 5.747764, 30.096507], [5.414269, 5.747764, 38.419608], [5.414269, 5.747764, 46.742709], [3.287231, 2.847264, 30.096507], [3.287231, 2.847264, 38.419608], [3.287231, 2.847264, 46.742709], [-0.0, -0.0, 23.854181], [-0.0, -0.0, 32.177282], [-0.0, -0.0, 40.500383], [2.9005, 2.9005, 23.854181], [2.9005, 2.9005, 32.177282], [2.9005, 2.9005, 40.500383], [2.9005, 2.9005, 0.0], [-0.0, -0.0, 28.015731], [-0.0, -0.0, 36.338832], [-0.0, -0.0, 44.661933], [2.9005, 2.9005, 28.015731], [2.9005, 2.9005, 36.338832], [2.9005, 2.9005, 44.661933], [2.914478, 5.707791, 25.934956], [2.914478, 5.707791, 34.258057], [2.914478, 5.707791, 42.581158], [5.787022, 2.807291, 25.934956], [5.787022, 2.807291, 34.258057], [5.787022, 2.807291, 42.581158], [2.886522, 0.093209, 21.773406], [2.886522, 0.093209, 30.096507], [2.886522, 0.093209, 38.419608], [2.886522, 0.093209, 46.742709], [0.013978, 2.993709, 30.096507], [0.013978, 2.993709, 38.419608], [0.013978, 2.993709, 46.742709]]}, "structure_after_relaxing_A": {"symbols": ["O", "O", "O", "O", "O", "O", "O", "O", "O", "O", "O", "O", "O", "O", "O", "O", "O", "O", "O", "O", "O", "O", "O", "O", "O", "O", "O", "O", "O", "O", "O", "O", "O", "Nb", "Nb", "Nb", "Nb", "Nb", "Nb", "Nb", "Nb", "Nb", "Nb", "Nb", "K", "K", "K", "K", "K", "K", "K", "K", "K", "K", "K", "O", "O", "O", "O", "O", "O", "O", "O", "O", "O", "O", "O", "O", "O", "O", "O", "O", "O", "O", "O", "O", "O", "O", "O", "O", "O", "O", "O", "O", "O", "O", "O", "O", "O", "O", "O", "O", "O", "O", "Zr", "Zr", "Zr", "Zr", "Zr", "Zr", "Zr", "Zr", "Zr", "Zr", "Zr", "Zr", "Zr", "Pb", "Pb", "Pb", "Pb", "Pb", "Pb", "Pb", "Pb", "Pb", "Pb", "Pb", "Pb", "Pb"], "cell": [[5.801, 0.0, 0.0], [0.0, 5.801, 0.0], [0.0, 0.0, 48.823484]], "positions": [[1.41474, 1.365688, 48.634703], [1.450249, 1.450251, 7.917553], [1.413903, 1.411902, 15.830853], [4.350749, 1.450249, 7.917651], [4.317305, 1.483664, 15.842625], [1.39663, 4.358662, 48.638469], [1.450251, 4.350751, 7.917553], [1.414617, 4.384525, 15.826168], [4.350751, 4.350749, 7.917651], [4.317232, 4.315237, 15.838757], [0.06203, -0.031229, 1.969255], [3.8e-05, 1.5e-05, 9.897003], [-0.040582, -0.012483, 17.811549], [2.841906, 2.837508, 2.046813], [2.900462, 2.900515, 9.897003], [2.81606, 2.902902, 17.795195], [1.40925, 1.419318, 3.995766], [1.450249, 1.450251, 11.876452], [1.425295, 1.406271, 19.803299], [4.394097, 1.415823, 3.956049], [4.350749, 1.450249, 11.876354], [4.322316, 1.482457, 19.72363], [1.476783, 4.334045, 3.994451], [1.450251, 4.350751, 11.876452], [1.422681, 4.379527, 19.817699], [4.316991, 4.33046, 3.954201], [4.350751, 4.350749, 11.876354], [4.310951, 4.325927, 19.752829], [5.790636, 5.773699, 5.944542], [5.800962, 5.800985, 13.855804], [2.90806, 2.864233, 5.954258], [2.900538, 2.900485, 13.855804], [2.937305, 2.815669, 21.7192], [-0.025471, 0.079798, 0.019776], [0.0, 0.0, 7.917602], [0.199549, -0.002707, 15.830733], [2.9005, 2.9005, 7.917602], [3.09943, 2.899839, 15.836406], [0.005, 0.204337, 3.981485], [0.0, 0.0, 11.876403], [0.200997, -0.001984, 19.774899], [2.89346, 3.117905, 3.963604], [2.9005, 2.9005, 11.876403], [3.102414, 2.907365, 19.772702], [2.8946, 5.887152, 1.995898], [2.900474, 5.800976, 9.897003], [3.006521, 5.8018, 17.790384], [-0.006902, 2.98565, 2.000008], [2.6e-05, 2.900476, 9.897003], [0.107709, 2.897836, 17.79759], [2.903188, 0.057825, 5.972746], [2.900526, 2.4e-05, 13.855804], [5.79709, 2.955128, 5.972177], [5.800974, 2.900524, 13.855804], [5.880524, 2.931674, 21.773695], [1.245744, 1.665695, 23.856219], [1.217812, 1.680822, 31.895073], [1.259598, 1.630319, 40.226035], [4.102967, 1.182413, 23.879692], [4.118312, 1.219678, 32.459491], [4.100734, 1.188699, 40.718576], [4.37318, 1.36068, 0.019535], [1.760062, 4.64067, 23.6227], [1.682688, 4.581322, 31.895073], [1.640135, 4.530896, 40.22207], [4.59746, 4.118102, 24.023022], [4.583188, 4.120178, 32.459491], [4.602585, 4.08804, 40.719147], [4.419628, 4.33047, -0.005682], [0.333477, -0.212418, 25.930152], [0.386731, 0.053236, 34.258057], [0.238892, -0.162364, 42.592634], [2.621111, 3.121313, 25.93414], [2.513769, 2.953736, 34.258057], [2.66052, 2.746108, 42.584517], [1.243971, 1.667699, 28.22769], [1.217812, 1.680822, 36.621041], [1.298697, 1.596031, 44.893167], [4.125278, 1.220439, 27.769168], [4.118312, 1.219678, 36.056624], [4.087628, 1.158188, 44.509455], [1.704292, 4.594578, 28.291234], [1.682688, 4.581322, 36.621041], [1.628681, 4.515139, 44.901588], [4.624041, 4.093582, 27.815361], [4.583188, 4.120178, 36.056624], [4.623417, 4.063474, 44.538515], [5.594096, 5.799949, 21.712063], [5.445648, 5.693701, 30.093754], [5.414269, 5.747764, 38.419608], [5.55757, 5.68226, 46.783421], [3.287577, 2.906323, 30.101452], [3.287231, 2.847264, 38.419608], [3.179038, 2.72902, 46.742698], [0.053492, 0.012908, 23.844017], [0.0, 0.0, 32.177282], [-0.006495, 0.040013, 40.483709], [2.893783, 2.905102, 23.850877], [2.9005, 2.9005, 32.177282], [2.907451, 2.940424, 40.480239], [2.889672, 2.992004, -0.009457], [-0.023381, 0.036609, 28.023622], [0.0, 0.0, 36.338832], [0.018863, 0.062397, 44.689065], [2.915203, 2.896151, 28.031693], [2.9005, 2.9005, 36.338832], [2.882259, 2.961082, 44.674384], [2.818796, 5.642001, 25.895361], [2.914478, 5.707791, 34.258057], [2.922228, 6.050722, 42.602953], [5.798531, 3.032815, 25.912196], [5.787022, 2.807291, 34.258057], [5.776968, 3.155278, 42.605646], [3.093555, 0.110982, 21.880405], [2.8566, 0.044763, 30.08521], [2.886522, 0.093209, 38.419608], [2.925315, 0.263129, 46.740716], [-0.014354, 3.058248, 30.071225], [0.013978, 2.993709, 38.419608], [-0.073985, 3.192379, 46.797635]]}}, "run_times": ["r²SCAN relaxation of a strained layer in the DFT code, 4 runs (20 atoms): 27 to 68 s each on 16 vCPUs (AMD EPYC, Intel Xeon).", "r²SCAN bands and permittivity of a strained layer in the DFT code, 2 runs (20 atoms): 51 to 103 s each on 16 vCPUs (AMD EPYC, Intel Xeon).", "r²SCAN, HSE06, dielectric-dependent hybrid and spin–orbit levels of a strained layer in the DFT code, 2 runs (20 atoms): 131 to 210 s each on 16 vCPUs (Intel Xeon).", "r²SCAN relaxation of the superlattice (120 atoms): 516 s on 16 vCPUs (Intel Xeon)."]}